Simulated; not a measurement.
{"fragment": "RhCl(PF3)2", "formula": "RhP2ClF6", "covered_by": "Cl*, 10 in the cell, or 5.6 a nm²", "face": "Rh(211)", "about": "Part of a network of reactions for the thermal atomic layer deposition of Rh on itself. The slab was cut from the crystal at rev-vdW-DF2's lattice (a = 3.811 Å), and is 8.4 Å thick, with its lowest 50% of atoms held. It has (111) terraces three atoms wide, between (100) steps. In rev-vdW-DF2's tests of this slab with Cl, CO and an adatom, a finer k-mesh than the energies' moved an energy of adsorption by up to 0.02 eV (1.3%), a wider cell (where the site was the same) by 0.006 eV (0.4%), and more held layers by 0.03 eV (1.7%), where the percentages are of those energies' mean size. The clean slab has no moment in rev-vdW-DF2, but r²SCAN+rVV10 has a magnetic state that is 2 meV an atom lower, which isn't used.", "method": "Plane-wave PAW DFT in our DFT code. rev-vdW-DF2 made the structures and vibrations, from starts that learned potentials proposed, and r²SCAN+rVV10, optB88-vdW and RPBE are single points on those structures. optB88-vdW is close kin to rev-vdW-DF2, so their agreement shows little. RPBE has no dispersion, so it binds large fragments too weakly, to the slab and to each other. A star marks what is adsorbed. Energies are electronic, with no zero-point energy unless they say so. PET-MAD ran with D3 dispersion. The slab is Rh120, with its lowest 60 atoms held, in a cell of 1.78 nm² by 25 Å, with a dipole correction. Its k-mesh is 2×2 shifted for structures and 2×2 shifted for energies, which are extrapolated from a Gaussian smearing of 0.2 eV. Each energy had a search for lower electronic states. rev-vdW-DF2's also tested for a magnet, and the other methods have spin only where it found one. In a bond or a structure the slab's atoms are marked (s) and the layer's (l), and z is from the slab's highest atom under the layer alone. Atoms count as bonded within 1.22 times the sum of their covalent radii plus 0.1 Å, and hollows of different stacking aren't told apart. Wavenumbers are with the slab held still, so by the reduced mass the stretch of a bond to one of its atoms is too low, by up to about half where that atom is much the lighter. The layer is held still too, so the stretch of a heavy atom's bond to one of its light atoms can be several times too low. The layer's copies are spectators, and whatever the equation names is added to them. Every structure has that same count, which stay whole on the slab but are arranged anew, and its energy is taken against the layer alone, as its own search arranged it, which needn't be the lowest way. What is added can squeeze the spectators into the rest of a small cell, which can cost more than on a wide face at this coverage. Only a metal atom that is added, bare or in a complex, may bond to spectators, and not if one of its ligands is their like. Any other bond to one counts as another species, and so as another step. Whether such a layer would form, or last at a process's temperature, isn't tested here.", "the_layer_alone_in_rev-vdW-DF2": {"copies_by_their_bonds": {"Cl to 3 Rh": 6, "Cl to 2 Rh": 4}}, "known_errors": ["Against 9 binding energies of H, O and small molecules on Ru, Rh and Ir, derived from measurements, the mean absolute error was 0.33 eV (29% of the mean size) in rev-vdW-DF2, 0.49 (43%) in r²SCAN+rVV10, 0.33 (29%) in optB88-vdW and 0.29 (25%) in RPBE. In rev-vdW-DF2, all of them were too strong. RPBE's error is mostly that of NH₃ and two alkanes, which it binds too weakly or not at all. In rev-vdW-DF2, 7 differences between them of over 0.2 eV (0.61 on average) were 25% off, and 100% had the right sign. So rev-vdW-DF2 missed our pass mark (0.2 eV and 25%, with differences under 50% off and 85% right in sign). Trends between faces are barely tested. No measured case had a halogen, a precursor or a large ligand, or was on Mo or a compound.", "In all 26 whole reactions that were checked against tabulated enthalpies (of metal halides, carbonyls and RuO₄), all four methods put the way from the gaseous precursor to the film too far uphill, by a mean 1.6 to 1.9 eV a molecule (47% to 57% of the mean size). Their spread doesn't show this error, and how it's shared among the steps is unknown.", "That check is of clean faces. Among spectators only two values were checked, water's binding among O on Ru and CO's barrier to burning among O on Rh (with 0.44 of a layer, against the measured 0.5), and the mean absolute error was 0.18 eV (20% of the mean size) in rev-vdW-DF2, 0.33 (37%) in r²SCAN+rVV10, 0.18 (21%) in optB88-vdW and 0.27 (30%) in RPBE. These are too few for a pass.", "A lower arrangement may exist. A fragment that is no step's reactant has seldom had such a start.", "Of 161 random states and tops on covered faces, a search twice as long from another seed found one lower by over 0.1 eV for 29 (18%), by 1.12 eV at most, and only a higher one for 25. It found one for 1 of the 2 that had none.", "In 14 random cases with no spin in the narrower cells, VASP's r²SCAN+rVV10 gave the saddles' heights over their two ends within 0.008 eV of this program's on average (1.0% of their mean size), and 0.04 eV at worst."], "search": "The learned potential PET-MAD relaxed 56 starts, and then 48 changes to the lowest. The starts brought the free molecule down onto the layer or into a hole in it, or took its poses from the clean face, so a lower form may lie behind a barrier. One more had DFT's state on the clean face, held while the spectators settled. Some were set aside, as it bonded to a spectator (25 starts); it broke up (4 starts). Another learned potential relaxed the lowest again. DFT relaxed 6 of the proposed structures.", "reaction": "RhCl(PF3)2(g) → RhCl(PF3)2*", "its_energy_eV": {"covered": {"rev-vdW-DF2": -2.93, "r²SCAN+rVV10": -3.5, "optB88-vdW": -2.96, "RPBE": -0.28, "range": "3.22 eV, 133% of their mean size (0.57 eV without RPBE)", "signs": "agree"}, "clean": {"rev-vdW-DF2": -4.24, "r²SCAN+rVV10": -4.8, "optB88-vdW": -4.23, "RPBE": -2.22}}, "rise_from_the_clean_face_eV": {"rev-vdW-DF2": 1.31, "r²SCAN+rVV10": 1.31, "optB88-vdW": 1.26, "RPBE": 1.94, "range": "0.68 eV, 47% of their mean size (0.05 eV without RPBE)", "signs": "agree"}, "entrance": "PET-MAD pressed the molecule through the layer onto the slab and lifted it off in several ways, and DFT relaxed only the highest point of the lowest one or two, with the height of its centre held and springs that keep its bonds from stretching far, which can raise it. A point whose layer then moved by over 0.8 Å is passed over, so the easiest way in may be lower. It lay 3.5 Å from the slab, and at 0.25 eV against the free molecule in rev-vdW-DF2. It was still 1.5 Å above the layer there, so that energy probably comes from bending the molecule or rearranging the layer, which weren't told apart. It may be a real cost of getting ready to bind, or may be the search's. The layer moved by up to 0.5 Å in that relaxation, so a point further in may lie higher.", "in_rev-vdW-DF2": {"bonded": "Rh to 5 Rh; Cl to 1 Rh; P to 1 Rh", "bonded_on_the_clean_face": "Rh to 5 Rh; Cl to 3 Rh; P to 1 Rh", "bonds_to_the_slab_Å": {"Rh1–Rh(s)": [2.57, 2.6, 2.74, 2.78, 2.79], "Cl2–Rh(s)": [2.41], "P8–Rh(s)": [2.18]}, "own_bonds_Å": {"Rh1–Cl2": 2.35, "Rh1–P4": 2.18, "F3–P4": 1.57, "P4–F5": 1.58, "P4–F6": 1.58, "F7–P8": 1.58, "P8–F9": 1.58, "P8–F10": 1.58}, "bader_charge_e": -0.14, "bader_charges_e": {"Rh1": 0.1, "Cl2": -0.36, "F3": -0.79, "P4": 2.46, "F5": -0.81, "F6": -0.78, "F7": -0.8, "P8": 2.42, "F9": -0.8, "F10": -0.79}, "work_function_eV": {"the_layer_alone": 5.63, "with_it": 5.74}, "wavenumbers_cm-1": "38 43 54 68 72 83 104 119 126 141 171 179 183 190 193 203 245 285 328 346 354 366 484 494 790 802 808 820 825 838", "to_the_nearest_spectators_Å": ["F10–Cl(l) 2.86", "Cl2–Cl(l) 3.21", "F3–Cl(l) 3.28"], "structure_Å": "Rh1 0.00 0.00 0.85; Cl2 1.94 1.06 1.66; F3 -1.24 -2.20 3.05; P4 0.03 -1.58 2.35; F5 0.76 -2.94 2.02; F6 0.82 -1.22 3.66; F7 -2.25 0.30 3.26; P8 -2.21 1.52 2.25; F9 -0.95 2.27 2.83; F10 -3.30 2.37 3.02; Rh(s) -0.22 1.60 -1.43; Rh(s) 0.29 -1.07 -1.49; Rh(s) 2.18 0.72 -0.72; Rh(s) -2.36 1.17 0.10; Rh(s) -1.87 -1.52 -0.05; Cl(l) -5.24 3.37 1.17; Cl(l) 1.83 4.26 1.47; Cl(l) -3.95 -1.94 1.22"}, "doubts": ["Some of these results are doubtful; see the notes after them."], "notes_on_the_results": {"doubts": ["In rev-vdW-DF2 1 of 6 starts of RhCl(PF3)2* didn't stay as they were. The lowest of those became RhCl(PF3)* + PF3*, 0.19 eV below the given state, which may be short-lived.", "On PET-MAD 9 of 56 starts of RhCl(PF3)2* broke up, so it may split where it reaches the slab, as most of those starts put it in a ready hole in the layer. Its state is only the lowest that stayed whole.", "RhCl(PF3)2* on the clean face is 0.16 eV higher in rev-vdW-DF2 in the lowest pose found with no bond past the usual limit.", "In rev-vdW-DF2 3 of 5 starts of RhCl(PF3)2* on the clean face didn't stay as they were. The lowest of those became Rh(PF3)* + PF3* + Cl*, 0.68 eV below the given state, which may be short-lived.", "On PET-MAD 63 of 112 starts of RhCl(PF3)2* on the clean face broke up, so it may split as it lands. Its state is only the lowest that stayed whole."]}, "run_times": ["a search for a fragment's layers with the learned potential PET-MAD (150 atoms): 5,695 s on 16 vCPUs (AMD EPYC).", "anneals by molecular dynamics, and relaxations with a learned potential, and not DFT (130 atoms): 65 s on one shared H100.", "relaxations with a learned potential, and not DFT, 2 runs (130 to 140 atoms): 1 s each on one shared H100.", "rev-vdW-DF2 relaxation of a slab in our DFT code, 10 runs (130 to 140 atoms): 215 to 1,615 s each on 16 vCPUs (AMD EPYC, Intel Xeon).", "rev-vdW-DF2 single point on a slab in our DFT code, with a search for lower electronic states, 7 runs (130 to 140 atoms): 81 to 782 s each on 16 vCPUs (AMD EPYC).", "a search for a fragment's poses with the learned potential PET-MAD (130 atoms): 2,266 s on 16 vCPUs (AMD EPYC).", "a search for a fragment's poses among spectators with the learned potential PET-MAD (140 atoms): 1,835 s on 16 vCPUs (AMD EPYC).", "a search for spectators' places around a held fragment with the learned potential PET-MAD (140 atoms): 197 s on 16 vCPUs (AMD EPYC).", "r²SCAN+rVV10 single point on a slab in our DFT code, with a search for lower electronic states, 4 runs (130 to 140 atoms): 281 to 367 s each on 16 vCPUs (AMD EPYC).", "optB88-vdW single point on a slab in our DFT code, with a search for lower electronic states, 4 runs (130 to 140 atoms): 102 to 509 s each on 16 vCPUs (AMD EPYC, Intel Xeon).", "RPBE single point on a slab in our DFT code, with a search for lower electronic states, 4 runs (130 to 140 atoms): 69 to 298 s each on 16 vCPUs (AMD EPYC, Intel Xeon).", "rev-vdW-DF2 force constants of an adsorbate by finite differences in our DFT code, 2 runs (140 atoms): 1,338 to 1,623 s each on 16 vCPUs (AMD EPYC).", "rev-vdW-DF2 relaxation with a molecule's height held in our DFT code, with the learned potential PET-MAD choosing the steps, 2 runs (140 atoms): 776 to 2,353 s each on 16 vCPUs (AMD EPYC, Intel Xeon)."]}